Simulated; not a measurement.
{"formula": "Cs2SrMnCl6", "space_group": "Fm-3m", "property": "refractive index and optical absorption", "method": {"name": "r²SCAN+U+rVV10 by independent particles, moved to HSE06's gap, without excitons, local fields, phonons or spin–orbit coupling", "program": "dft", "known_error": "We have no test on magnets, and in our tests on 54 other crystals with direct gaps over 1.2 eV, it missed the refractive index measured below the gap by 3% on average."}, "notes": ["In a magnet one shift for all transitions is crude, and those within an ion's own shell, which colour many such crystals, are missing.", "The onsets share the error of HSE06's gap. We have no test on such salts of divalent manganese, and in our tests on ten ionic halides without moments, to which it gave 4 to 6 eV, HSE06 was 1.1 to 2.6 eV narrower than the measured band gap.", "The remaining notes are on the crystal's structure and ground state.", "In our tests on five chlorides and bromides, the gap in r²SCAN with a U was up to 1.5 eV too narrow.", "r²SCAN+U+rVV10 can choose the wrong magnetic order, or give one to a crystal that really has none."], "caution": "Some of these results are doubtful; see the notes after them.", "structure": {"cell": {"a": 10.677}, "sites": [["Cs", "8c", 0.25, 0.25, 0.25], ["Sr", "4a", 0, 0, 0], ["Mn", "4b", 0.5, 0.5, 0.5], ["Cl", "24e", 0.2637, 0, 0]], "relaxed_in": "r²SCAN+U+rVV10 (U = 1.7 eV on Mn)", "starting_structure": "a calculated one from the Alexandria database"}, "values": {"refractive_index_at_long_wavelengths": 1.69, "electronic_permittivity": 2.84, "refractive_index_at_589_nm": 1.71, "abbe_number": 47, "onset_of_direct_absorption_at_1_per_μm_eV": 6.44, "onset_above_band_gap_eV": 0.69, "onset_of_direct_absorption_at_10_per_μm_eV": 6.53, "direct_absorption_at_589_nm_per_μm": 0, "efficiency_of_an_ideal_solar_cell_0.5_μm_thick_by_direct_absorption_percent": 0.0}, "ground_state": {"method": "r²SCAN+U+rVV10", "program": "dft", "energy_above_hull_meV_per_atom": 13, "magnetic_order": "antiferromagnetic"}, "notes_on_the_results": {"notes": ["Every transition is moved up by 0.88 eV, which makes the least direct gap 5.76 eV, as in HSE06. That is also its band gap, to within 0.02 eV.", "The transition across r²SCAN+U+rVV10's least direct gap is forbidden or nearly so: its Kane energy 2|p|²/m is under 0.01 eV. The first transition at that point whose mean Kane energy is 1 eV or more lies 0.99 eV higher.", "Direct absorption that is under 1 per μm, but can still matter in a thick piece, begins at the least direct gap of 5.76 eV.", "Some polarisation reaches 1 per μm at 5.82 eV, but from 5.83 to 6.43 eV none does, and only at 6.46 eV do they all. In between, the strongest absorption falls back to 0.02 per μm, at 6.14 eV.", "Up to 13 eV, the mean ε₂, smoothed by 0.1 eV, has peaks of 1.9 at 7.5 eV, 4.8 at 9.0 eV and 3.3 at 11.1 eV.", "A weaker band lies below the main absorption, and the onset at 1 per μm may be either's.", "The remaining notes are on the crystal's structure and ground state.", "The spins lie 7.5 Å or more apart and hardly couple, so they would be paramagnetic at all but the lowest temperatures."]}, "run_times": {"this_property": ["HSE06 single point with band energies (20 atoms, 16 k-points, bands at 2 k-points, spin-polarised): 75 s on 16 vCPUs (Intel Xeon).", "r²SCAN+U+rVV10 single point with independent-particle optics (20 atoms, 64 k-points, 211 bands, k·p interpolation between the k-points, spin-polarised): 71 s on 16 vCPUs (Intel Xeon).", "r²SCAN+U+rVV10 single point with independent-particle optics (20 atoms, 64 k-points, 1 k-point for the optics, 78 empty bands, spin-polarised): 22 s on 16 vCPUs (AMD EPYC).", "Together these used 45 vCPU-minutes."]}}